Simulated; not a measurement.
{"formula": "C18H14BrNO2S", "space_group": "P-1", "property": "orbital make-up of the electronic states", "method": {"name": "r²SCAN+rVV10, with Löwdin's projections of the states", "program": "our DFT code", "known_error": "In our tests on 61 crystals, our DFT code and VASP agreed within 0.05 eV on a centre and 1 point on a share nine times in ten, but another choice of orbitals often changes a share by 10 to 60% of itself, and typically moves a centre by 0.1 eV, or by 0.3 for an early metal's d and 0.7 for a metal's p."}, "notes": ["Our DFT code projects the states on free atoms' orbitals, made orthogonal by Löwdin's method, and our own script averages over energy, so counts and shares are approximate.", "A shell's centre is the mean energy of the middle 80% of its filled states, over all its element's atoms, and its marks are the means around their 10% and 90% points. Its count includes its share of the bonds, so a formally empty shell has one too.", "What a shell has below the lowest energy that is counted, as in the 2s bands of N, O and F, is left out, so its count can be short.", "Energies are from the valence-band top, and states are counted down to −12 eV. A shell may have gaps between its marks, so its centre is a mean and needn't be a level. Weight in a distant band can pull a mark far out, and the centre too.", "The shares of the highest filled and the lowest empty state are means over any states that are degenerate with them. Those within 0.3 eV can differ, since a flatter band nearby can outweigh that state.", "The rest of the states lies in shells that aren't named, such as most elements' outer s, or in no orbital, as between the atoms.", "These states are calculated without spin–orbit coupling, which would split Br 4p.", "The remaining notes are on the crystal's structure and ground state.", "In a crystal of molecules, the gap in r²SCAN+rVV10 was typically 35 to 45% narrower than by G₀W₀ in our tests."], "values": {"filled_shells": {"C 2p": {"electrons_per_atom": 2.8, "centre_eV": -4.61, "lower_mark_eV": -9.3, "upper_mark_eV": -0.9}, "H 1s": {"electrons_per_atom": 0.7, "centre_eV": -5.29, "lower_mark_eV": -9.7, "upper_mark_eV": -2.6}, "O 2p": {"electrons_per_atom": 4.5, "centre_eV": -3.88, "lower_mark_eV": -8.1, "upper_mark_eV": -1.0}, "N 2p": {"electrons_per_atom": 3.6, "centre_eV": -3.3, "lower_mark_eV": -8.0, "upper_mark_eV": -0.9}, "S 3p": {"electrons_per_atom": 3.5, "centre_eV": -3.55, "lower_mark_eV": -7.8, "upper_mark_eV": -0.5}, "Br 4p": {"electrons_per_atom": 5.0, "centre_eV": -2.11, "lower_mark_eV": -5.3, "upper_mark_eV": -0.6}}, "shares_within_0.3_eV_of_the_valence_band_top_percent": {"C 2p": 65, "Br 4p": 12, "S 3p": 11, "N 2p": 9, "O 2p": 2, "the rest": 1}, "shares_within_0.3_eV_of_the_conduction_band_bottom_percent": {"C 2p": 61, "S 3p": 15, "N 2p": 14, "O 2p": 3, "Br 4p": 1, "H 1s": 1, "the rest": 5}, "shares_of_the_highest_filled_state_percent": {"C 2p": 60, "Br 4p": 16, "N 2p": 10, "S 3p": 10, "O 2p": 2, "the rest": 1}, "shares_of_the_lowest_empty_state_percent": {"C 2p": 59, "S 3p": 16, "N 2p": 16, "O 2p": 2, "Br 4p": 2, "H 1s": 1, "the rest": 5}}, "structure": {"cell": {"a": 9.557, "b": 9.039, "c": 9.617, "alpha": 99.44, "beta": 110.13, "gamma": 92.61}, "sites": [["C", "2i", 0.0308, 0.2376, 0.4242], ["C", "2i", 0.0526, 0.2131, 0.2825], ["C", "2i", 0.1047, 0.8409, 0.3324], ["C", "2i", 0.1102, 0.8248, 0.5909], ["C", "2i", 0.1119, 0.4948, 0.9063], ["C", "2i", 0.1475, 0.3133, 0.5686], ["C", "2i", 0.1841, 0.2669, 0.2503], ["C", "2i", 0.1769, 0.843, 0.2299], ["C", "2i", 0.1947, 0.4883, 0.7982], ["C", "2i", 0.1845, 0.8303, 0.482], ["C", "2i", 0.2145, 0.1836, 0.1298], ["C", "2i", 0.2746, 0.4017, 0.3299], ["C", "2i", 0.3308, 0.8375, 0.2791], ["C", "2i", 0.3328, 0.2332, 0.0907], ["C", "2i", 0.3401, 0.8265, 0.528], ["C", "2i", 0.394, 0.45, 0.2912], ["C", "2i", 0.423, 0.3663, 0.1712], ["C", "2i", 0.4144, 0.8307, 0.4274], ["H", "2i", -0.0149, 0.8487, 0.2953], ["H", "2i", 0.0082, 0.546, 0.8654], ["H", "2i", 0.0856, 0.3826, 0.9242], ["H", "2i", 0.1145, 0.8485, 0.1133], ["H", "2i", 0.144, 0.0802, 0.0663], ["H", "2i", 0.1827, 0.5624, 1.0152], ["H", "2i", 0.2307, 0.6009, 0.7872], ["H", "2i", 0.2505, 0.4715, 0.4201], ["H", "2i", 0.2919, 0.4255, 0.8304], ["H", "2i", 0.3538, 0.1677, -0.0036], ["H", "2i", 0.4044, 0.817, 0.6431], ["H", "2i", 0.4639, 0.5541, 0.3534], ["H", "2i", 0.4657, 0.1742, 0.5373], ["H", "2i", 0.5146, 0.4056, 0.1398], ["O", "2i", 0.0931, 0.4142, 0.6488], ["O", "2i", 0.2767, 0.2852, 0.6079], ["N", "2i", 0.0634, 0.8623, 0.8332], ["S", "2i", 0.1994, 0.909, 0.7761], ["Br", "2i", 0.4298, 0.838, 0.1385]], "relaxed_in": "r²SCAN+rVV10", "starting_structure": "a measured one from the Crystallography Open Database"}, "ground_state": {"method": "r²SCAN+rVV10", "program": "our DFT code", "energy_above_hull_meV_per_atom": 239, "magnetic_order": "none"}, "notes_on_the_results": {"notes": ["The remaining notes are on the crystal's structure and ground state.", "Its volume ends 7% smaller than in the measured structure from which it began. The calculation leaves out thermal and zero-point expansion."]}, "run_times": {"this_property": ["Our DFT code, r²SCAN+rVV10 single point with density of states (74 atoms, 3×3×3 k-mesh, 7×7×7 k-mesh for the density of states): 4.3 min on 16 vCPUs (AMD EPYC)."]}}